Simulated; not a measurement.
{"formula": "Cs2NaAu2", "space_group": "C2/c", "property": "relaxed structure and formation energy", "method": {"name": "r²SCAN", "program": "our DFT code", "known_error": "On alloys and other crystals with few anions or none in our tests, it missed measured formation enthalpies by 0.05 eV per atom and volumes by 1.5% on average. Its competing phases and elements may have used any of our builds. Put on one zero, their energies agreed within 0.13 meV per atom in nine of ten, but about one magnetic run in fifty ended in another state."}, "notes": ["A learned potential took the relaxation's first steps, and DFT finished it. No distortion of lower symmetry was looked for, except any that an order of spins or orbitals brings, so the crystal may be unstable against one.", "The values with spin–orbit coupling rest on a further run, with no atom moved. All the others leave it out. In our tests on six compounds, our DFT code and VASP differed by 0.01 eV per atom on average in the coupling's effect on the formation energy.", "The hull is built from a list of measured and predicted phases of these elements, in the same method. Most of those were relaxed by a learned potential and then loosely by DFT, which in a few left the potential's cell as it was.", "In our tests the cohesive energies of 22 transition metals missed by 0.4 eV per atom on average, and a compound carries its elements' errors in proportion.", "The states at the Fermi level are averaged over about 0.1 eV.", "The formation energy is relative to bcc Cs, bcc Na and fcc Au.", "Our list of phases has no other structure of this formula, so none was compared."], "structure": {"cell": {"a": 12.431, "b": 7.208, "c": 8.739, "beta": 101.81}, "sites": [["Cs", "8f", 0.1466, 0.141, 0.1345], ["Na", "4e", 0, 0.565, 0.25], ["Au", "8f", 0.1477, 0.3417, 0.5121]], "relaxed_in": "r²SCAN", "before_relaxation": {"source": "a calculated one from the Alexandria database", "space_group": "C2/c", "cell": {"a": 12.572, "b": 7.222, "c": 8.934, "beta": 101.96}, "sites": [["Cs", "8f", 0.1472, 0.1398, 0.1385], ["Na", "4e", 0, 0.572, 0.25], ["Au", "8f", 0.1466, 0.3453, 0.5101]]}}, "values": {"formation_energy_eV_per_atom": -0.282, "energy_above_hull_meV_per_atom": 30, "cohesive_energy_eV_per_atom": 2.14, "band_gap_eV": 0.0, "states_at_fermi_level_per_eV_per_atom": 0.35, "unenhanced_sommerfeld_coefficient_mJ_per_K2_per_mol_of_atoms": 0.82, "density_g_per_cm3": 5.92, "volume_Å3_per_atom": 38.32, "magnetic_order": "none", "formation_energy_with_spin_orbit_eV_per_atom": -0.251, "band_gap_with_spin_orbit_eV": 0.0, "states_at_fermi_level_with_spin_orbit_per_eV_per_atom": 0.37, "dimensions_of_bonding": 3, "is_polar": false, "nearest_neighbours_Å": {"Au–Au": 2.91, "Na–Au": 3.08, "Cs–Au": 3.59}, "neighbours": {"Cs": "6 Au at 3.59 to 3.90 Å, 3 Na (1 at 3.80, 1 at 4.07 and 1 at 4.34 Å) and 5 Cs at 4.13 to 4.64 Å", "Na": "4 Au (2 at 3.08 and 2 at 3.12 Å) and 4 Cs (2 at 3.80 and 2 at 4.07 Å)", "Au": "1 Au at 2.91 Å, 2 Na at 3.08 and 3.12 Å and 6 Cs at 3.59 to 3.90 Å"}, "lowest_mixture_of_other_formulas": [{"formula": "Cs5Au4", "space_group": "Pnma", "share_of_atoms": 0.675, "formation_energy_eV_per_atom": -0.335, "structure_is_by_analogy": true}, {"formula": "Na2Au", "space_group": "I4/mcm", "share_of_atoms": 0.3, "formation_energy_eV_per_atom": -0.284, "structure_is_from": "the Materials Project"}, {"formula": "Cs", "share_of_atoms": 0.025}], "energy_above_that_mixture_meV_per_atom": 30}, "notes_on_the_results": {"notes": ["The relaxed crystal is itself among the listed phases, one from Alexandria.", "No lower state came from starting with parallel spins."]}, "run_times": {"relaxation_and_ground_state": ["The learned potential PET-MAD, first guess at the structure, which DFT may not use (10 atoms): 14 s on 4 vCPUs (AMD EPYC).", "Our DFT code, r²SCAN single point, 2 runs (10 atoms): 22 s (84 k-points, light settings) and 39 s (30 k-points, spin-polarised) on 4 vCPUs (Intel Xeon).", "Our DFT code, r²SCAN single point, 2 runs (10 atoms, 84 k-points, spin-polarised, light settings): 10 to 22 s each on 16 vCPUs (Intel Xeon).", "Our DFT code, r²SCAN relaxation, 2 runs (10 atoms): 9 s (245 k-points, 2 steps) and 27 s (120 k-points, 6 steps) on 16 vCPUs.", "Our DFT code, r²SCAN single point with band energies (10 atoms, 128 k-points, bands at 194 k-points): 17 s on 16 vCPUs (Intel Xeon).", "Our DFT code, r²SCAN single point with density of states (10 atoms, 48 k-points, 384-point k-mesh for the density of states): 7 s on 16 vCPUs (AMD EPYC).", "Our DFT code, r²SCAN+SOC single point with density of states (10 atoms, 48 k-points, 384-point k-mesh for the density of states): 75 s on 16 vCPUs (Intel Xeon).", "Together these used 50 vCPU-minutes."]}}